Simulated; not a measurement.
{"formula": "Y2Co2Sn", "space_group": "C2/c", "property": "orbital make-up of the electronic states", "method": {"name": "r²SCAN, with Löwdin's projections of the states", "program": "our DFT code", "known_error": "In our tests on 61 crystals, our DFT code and VASP agreed within 0.05 eV on a centre and 1 point on a share nine times in ten, but another choice of orbitals often changes a share by 10 to 60% of itself, and typically moves a centre by 0.1 eV, or by 0.3 for an early metal's d and 0.7 for a metal's p."}, "notes": ["Our DFT code projects the states on free atoms' orbitals, made orthogonal by Löwdin's method, and our own script averages over energy, so counts and shares are approximate.", "A shell's centre is the mean energy of the middle 80% of its filled states, over all its element's atoms, and its marks are the means around their 10% and 90% points. Its count includes its share of the bonds, so a formally empty shell has one too.", "Energies are from the Fermi level, and states are counted down to −12 eV, or −17 for Y 4d, Sn 5s and Sn 5p. A shell may have gaps between its marks, so its centre is a mean and needn't be a level. Weight in a distant band can pull a mark far out, and the centre too.", "Densities of states are of both spins, and are converged to about 5%, except beside narrow peaks and in dips. Those at the Fermi level are averaged over about 0.1 eV, so beside a steep edge they take in its tail.", "The rest of the states lies in shells that aren't named, such as most elements' outer s, or in no orbital, as between the atoms. Most metals' empty p shells aren't projected on, so their neighbours' counts and shares take in part of that weight.", "The d shell of Y is wide enough to take in part of the neighbours' states, so its weight in the filled states and at the Fermi level can be too high.", "These states are calculated without spin–orbit coupling, which would split Sn 5p.", "The remaining notes are on the crystal's structure and ground state.", "r²SCAN puts the magnetic metals Cr, Fe and Co too low in energy beside many of their compounds, so one that has been made can seem unstable, most of all where that element is among its competing phases.", "r²SCAN can give a metal moments that are too large, or that the real one lacks, and can choose the wrong order."], "structure": {"cell": {"a": 9.717, "b": 5.559, "c": 7.734, "beta": 103.95}, "sites": [["Y", "8f", 0.1493, 0.1422, 0.1488], ["Co", "8f", 0.1517, 0.3489, 0.4996], ["Sn", "4e", 0, 0.6429, 0.25]], "relaxed_in": "r²SCAN", "starting_structure": "a calculated one from the Alexandria database"}, "values": {"filled_shells": {"Y 4d": {"electrons_per_atom": 2.2, "centre_eV": -1.93, "lower_mark_eV": -5.0, "upper_mark_eV": -0.4}, "Co 3d": {"electrons_per_atom": 7.9, "centre_eV": -1.94, "lower_mark_eV": -3.4, "upper_mark_eV": -0.7}, "Sn 5s": {"electrons_per_atom": 1.4, "centre_eV": -7.9, "lower_mark_eV": -8.7, "upper_mark_eV": -4.0}, "Sn 5p": {"electrons_per_atom": 3.2, "centre_eV": -2.73, "lower_mark_eV": -4.7, "upper_mark_eV": -0.7}}, "states_at_the_fermi_level_per_eV_per_atom": 0.45, "mean_states_per_eV_per_atom_in_ranges_from_the_fermi_level": {"−1.5 to 0 eV": 1.14, "−0.3 to 0 eV": 0.78, "0 to 0.3 eV": 0.46, "0 to 1.5 eV": 0.79}, "shares_at_the_fermi_level_percent": {"Co 3d": 47, "Y 4d": 31, "Sn 5p": 10, "Sn 5s": 1, "the rest": 12}, "states_at_the_fermi_level_per_eV_per_atom_of_its_element": {"Y 4d": 0.35, "Co 3d": 0.53, "Sn 5s": 0.019, "Sn 5p": 0.22}}, "ground_state": {"method": "r²SCAN", "program": "our DFT code", "energy_above_hull_meV_per_atom": 136, "magnetic_order": "antiferromagnetic"}, "notes_on_the_results": {"notes": ["Within 1.5 eV of the Fermi level the density of states, per eV and atom and averaged over about 0.1 eV, is highest (1.51) at the lower end of that range. Within 1.5 eV of the Fermi level it is lowest (0.39) at +0.10 eV."]}, "run_times": {"this_property": ["Our DFT code, r²SCAN single point with density of states (10 atoms, 320 k-points, 1,764-point k-mesh for the density of states, spin-polarised): 2.1 min on 16 vCPUs (AMD EPYC)."]}}